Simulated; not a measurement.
{"formula": "ZrNb3(PO4)6", "space_group": "R3", "property": "electronic permittivity and Born charges", "method": {"name": "HSE06 perturbation theory, with the ions held, on the structure from r²SCAN, in its magnetic order", "program": "dft", "known_error": "In our tests of HSE06 on 15 magnetic insulators, beside four in which it gave no value or didn't finish, the electronic permittivity was typically 6% from the measured one, and no crystal's mean error was much over 10%, except in two compounds of Eu, whose values were 20 and 51% too high, but no tested crystal had a moment on a 4d or 5d metal."}, "notes": ["The indices and the reflectance, at normal incidence, hold well below the gap and above the vibrations, and the polarisability is by Clausius and Mossotti's relation. A single permittivity is a mean over directions, and the single index and the reflectance follow from the mean electronic permittivity. The principal indices are listed lowest first, and the birefringence is their spread.", "Tensors have x along a and y in the plane of a and b, and a Born tensor is that of the atom at its site's listed position, with a row for each direction of the field. An element's sites are numbered in the structure's order.", "The remaining notes are on the crystal's structure and ground state.", "r²SCAN can choose the wrong magnetic order, or give one to a crystal that really has none."], "caution": "Some of these results are doubtful; see the notes after them.", "values": {"electronic_permittivity": 3.32, "refractive_index": 1.82, "principal_refractive_indices": [1.805, 1.805, 1.86], "birefringence": 0.055, "reflectance_below_the_gap": 0.085, "electronic_polarisability_Å3_per_formula_unit": 51.7, "electronic_permittivity_tensor": [[3.26, 0, 0], [0, 3.26, 0], [0, 0, 3.46]], "born_charges_e": [{"site": "Zr", "mean": 5.87, "tensor": [[5.95, -0.51, 0], [0.51, 5.95, 0], [0, 0, 5.73]]}, {"site": "Nb1", "mean": 7.0, "tensor": [[7.25, 0.01, 0], [-0.01, 7.25, 0], [0, 0, 6.51]]}, {"site": "Nb2", "mean": 7.28, "tensor": [[7.38, 0.35, 0], [-0.35, 7.38, 0], [0, 0, 7.09]]}, {"site": "Nb3", "mean": 5.93, "tensor": [[6.15, -0.32, 0], [0.32, 6.15, 0], [0, 0, 5.5]]}, {"site": "P1", "mean": 5.11, "tensor": [[5.17, 0.55, -0.15], [-0.18, 5.68, 0.75], [-1.9, 0.9, 4.47]]}, {"site": "P2", "mean": 4.48, "tensor": [[4.89, -0.25, -0.62], [-0.22, 4.7, 0.06], [0.26, -1.46, 3.86]]}, {"site": "O1", "mean": -2.2, "tensor": [[-1.49, 0.67, -0.83], [0.9, -2.83, 1.98], [-0.65, 0.85, -2.26]]}, {"site": "O2", "mean": -2.36, "tensor": [[-2.42, 1.69, -0.82], [1.51, -2.93, 1.06], [-1.03, 1.46, -1.73]]}, {"site": "O3", "mean": -2.2, "tensor": [[-1.73, 0.64, 0.67], [0.67, -2.36, -1.17], [0.45, -1.21, -2.51]]}, {"site": "O4", "mean": -2.75, "tensor": [[-2.02, 0.87, 0.41], [1.41, -4.39, -1.97], [1.0, -1.94, -1.84]]}, {"site": "O5", "mean": -2.57, "tensor": [[-1.66, -1.3, -0.67], [-1.07, -3.98, -1.21], [-1.07, -2.14, -2.07]]}, {"site": "O6", "mean": -2.19, "tensor": [[-3.77, 0.31, -0.98], [0.22, -1.23, 0.15], [-1.43, 0.03, -1.57]]}, {"site": "O7", "mean": -2.31, "tensor": [[-1.65, -1.01, -0.99], [-0.93, -2.8, -1.78], [-0.53, -1.38, -2.49]]}, {"site": "O8", "mean": -1.72, "tensor": [[-1.82, 0, -0.97], [-0.47, -1.18, -0.37], [-0.93, 0.1, -2.15]]}]}, "structure": {"cell": {"a": 8.784, "c": 22.283}, "sites": [["Zr", "3a", 0, 0, 0.0003], ["Nb", "3a", 0, 0, 0.2186], ["Nb", "3a", 0, 0, 0.502], ["Nb", "3a", 0, 0, 0.7189], ["P", "9b", 0.0492, 0.3834, 0.7769], ["P", "9b", 0.0566, 0.6747, 0.2776], ["O", "9b", 0.0066, 0.8222, 0.5547], ["O", "9b", 0.0257, 0.8314, 0.2683], ["O", "9b", 0.0431, 0.2083, 0.056], ["O", "9b", 0.042, 0.2075, 0.7691], ["O", "9b", 0.154, 0.4728, 0.1207], ["O", "9b", 0.1596, 0.7072, 0.6172], ["O", "9b", 0.1606, 0.4748, 0.833], ["O", "9b", 0.1706, 0.7117, 0.3332]], "relaxed_in": "r²SCAN", "starting_structure": "a guess, made by putting other elements into another crystal's structure, and relaxing or resizing it with learned potentials"}, "ground_state": {"method": "r²SCAN", "program": "dft", "energy_above_hull_meV_per_atom": 0, "magnetic_order": "ferromagnetic"}, "notes_on_the_results": {"notes": ["Where the gap without exact exchange is narrow or closed, as it is here, HSE06's electronic permittivity can be far off.", "The structure's stability wasn't tested in HSE06. In PBEsol+U a vibration at Γ is imaginary, at 273i cm⁻¹.", "The remaining notes are on the crystal's structure and ground state.", "Without a U, the gap in r²SCAN of a compound with moments on an open d shell can be several times too narrow."]}, "run_times": {"this_property": ["HSE06 single point (34 atoms, 16 k-points, spin-polarised): 2.1 min on 16 vCPUs (Intel Xeon).", "HSE06 DFPT permittivity and Born charges with their ground state (34 atoms, 16 k-points, further k-points of its own for the field's response, spin-polarised): 22 min on 32 vCPUs (Intel Xeon).", "Together these used 12 vCPU-hours."]}}